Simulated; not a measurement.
{"formula": "AgInS2", "space_group": "R-3m", "property": "point defect", "of": {"defect": "In vacancy"}, "method": {"name": "r²SCAN supercell at one k-point, searched from several starting structures in PBEsol, corrected for its size, and set against HSE06's band edges", "program": "VASP 6.6.1, with our DFT code for the band edges and the permittivity, and pydefect 0.10.1 for the correction", "known_error": "This sort of defect wasn't checked systematically, but donors' levels deeper than 0.1 eV were 0.4 eV from measured ones on average, and anion vacancies' 0.6 eV; formation energies were 0.5 eV off for Schottky and Frenkel pairs, nearly all in halides, and a like calculation of neutral oxygen vacancies was 0.8 eV off."}, "notes": ["Charges from +1 to −3 were calculated, in a supercell of 48 atoms whose images lie 10.2 Å apart. There, at one mean-value k-point, away from Γ, VASP relaxed 22 defect structures with PBEsol, and then, with r²SCAN, the best at each charge that the defect held. A relaxation stops, often at its first step in the second functional, once it is predicted to gain under 4 meV more in the first or 8 meV in the second, and that gain is counted. One that runs out of steps may have up to 50 meV left. The size correction (after Kumagai and Oba) uses a static permittivity of 17 to 28 by axis. Across a direct gap of only 0.43 eV that permittivity may be too large, and so the correction too small.", "At a charge of −1 or above, the vacancy's holes can bond the anions around it in many ways. So further starting structures brought those anions together, or moved one towards the empty site. The most promising new structures, if any, were also relaxed in r²SCAN, and count where it finds them clearly lower. A still lower one isn't ruled out.", "The remaining notes are on the crystal's structure and ground state.", "The measured crystal that matches it was made under high pressure, and may be only metastable at normal pressure.", "A real form can lie above another if it is made at high pressure or temperature. DFT can also misrank two forms, as r²SCAN puts rutile above anatase, and hcp Co above bcc.", "r²SCAN puts Cu's and Ag's filled d levels too high, so such a compound's gap is typically 0.6 to 1.1 eV too narrow, and can close."], "caution": "Some of these results are doubtful; see the notes after them.", "structure": {"cell": {"a": 3.787, "c": 19.266}, "sites": [["Ag", "3a", 0, 0, 0], ["In", "3b", 0, 0, 0.5], ["S", "6c", 0, 0, 0.2442]], "relaxed_in": "r²SCAN", "starting_structure": "a calculated one from the Materials Project"}, "values": {"host_band_gap_eV": 0.91, "stable_charges": [1, -1, -3], "further_charges_may_be_stable": true, "transition_levels": [{"charges": "+1/-1", "above_valence_band_eV": null, "below_conduction_band_eV": null}, {"charges": "-1/-3", "above_valence_band_eV": 0.57, "below_conduction_band_eV": 0.34}], "formation_energy_with_fermi_level_at_valence_band_top_eV": {"+1": 1.25, "-1": null, "-3": null}, "formation_energy_with_fermi_level_in_mid_gap_eV": null, "growth_for_these_energies": {"favours_the_defect": "most", "chemical_potentials_from_elements_at_0_K_eV": {"In": -1.94}, "in_equilibrium_with": ["the phases into which the crystal would decompose, in its place", "solid Ag₂S from the Materials Project", "solid AgIn₅S₈ from the Materials Project", "solid AgS₂ (structure by analogy)"]}, "opposite_growth": {"chemical_potentials_from_elements_at_0_K_eV": {"In": -1.43}, "in_equilibrium_with": ["the phases into which the crystal would decompose, in its place", "elemental Ag", "solid Ag₂S from the Materials Project", "solid AgIn₅S₈ from the Materials Project"], "adds_to_formation_energy_eV": 0.51}}, "ground_state": {"method": "r²SCAN", "program": "our DFT code", "energy_above_hull_meV_per_atom": 44, "magnetic_order": "none"}, "notes_on_the_results": {"notes": ["Aligned by the mean electrostatic potential, HSE06's valence-band top lies 0.45 eV below r²SCAN's, and its conduction-band bottom 0.07 eV above r²SCAN's, whose gap is 0.38 eV with the supercell's settings. Unless it is said below, a deep level stays put while those edges move, so its depth changes by that edge's shift.", "The level (−1/−3) takes more than one electron at once (negative U), and there the charge −2 lies 0.38 eV higher by a hydrogen-like estimate.", "At a charge of −3, its 6 nearest S (at first 2.65 Å away) move about 0.2 Å outwards. At a charge of −1, one Ag atom nearby moves 2.6 Å towards the site, and then has 3 S at 2.43 to 2.53 Å and 2 Ag at 2.82 to 2.89 Å, and two S have formed a bond of 2.12 Å. At a charge of +1, one Ag atom nearby moves 2.6 Å towards the site, and then has 4 S at 2.42 to 2.85 Å and 2 Ag at 2.84 Å, and 3 atoms have between them formed 2 S–S bonds of 2.11 Å.", "These energies put the crystal 13 meV per atom above its competing phases of other formulas, which is within the functional's error, so it is taken as level with them, which narrows the chemical potentials' range or fixes them.", "With the Fermi level at the conduction-band bottom, Ag on In's site and a distant vacancy of Ag together cost 0.6 eV less, so there this vacancy may turn into such a pair.", "The size correction reaches 1.5 eV, so the energy at a charge of −3 is less sure. Only the nearest neighbours are listed, so longer bonds may be left out.", "The charge −1 is stable by only 0.04 eV, which is within this method's error, so it may not be stable at all.", "Separate calculations, on this crystal or similar ones, suggest that, at a charge of 0, −1, −2 or −3, the vacancy may have a lower structure than this search found, in which an atom of another element has left its own site for the empty one. So the values that this is estimated to change most aren't given, and others may be off by some tenths of an eV. The other values and notes are for the structures that were found, which may persist behind a barrier that wasn't calculated.", "The remaining notes are on the crystal's structure and ground state.", "The crystal lies 44 meV per atom above another structure of this formula, a measured one (COD 1509402) in space group I-42d."]}, "run_times": {"this_property": ["Our DFT code, r²SCAN single point (4 atoms, 108 k-points): 2 s on 4 vCPUs (AMD EPYC).", "Our DFT code, HSE06 single point with band energies (4 atoms, 196 k-points, bands at 2 k-points): 20 s on 16 vCPUs (AMD EPYC).", "Our DFT code, HSE06 single point (4 atoms, 196 k-points): 10 s on 16 vCPUs (AMD EPYC).", "Our DFT code, r²SCAN single point with band energies (4 atoms, 256 k-points, bands at 4 k-points): 3 s on 4 vCPUs (AMD EPYC).", "Our DFT code, r²SCAN DFPT Γ-point phonons, permittivity and Born charges with their ground state (4 atoms, 500 k-points, 2,916-point k-mesh for the density and further k-points of its own for the field's response): 32 s on 16 vCPUs (AMD EPYC).", "pydefect, finite-size charge corrections, 24 runs: 2 to 3 s each on 4 vCPUs, summing to 58 s.", "Its runs, timed or not, include those on the perfect crystal, and any on an element, but not those behind its hull of competing phases."]}}